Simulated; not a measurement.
{"formula": "Ba6Te3SeS2", "space_group": "C2/m", "property": "lattice thermal conductivity", "of": {"temperature_K": 600}, "method": {"name": "the phonons' Boltzmann equation with three-phonon, four-phonon and isotope scattering, and wave-like tunnelling between branches, on forces from r²SCAN+rVV10", "program": "The DFT code, phono3py 4.13 and FourPhonon 1.3, with our own scripts for the force constants", "known_error": "In our test of r²SCAN near 300 K on 7 crystals with such strongly damped phonons, it was typically a factor of 1.4 from the measured value, and mostly too low."}, "notes": ["Te and Se are ordered here on sites with like surroundings, over which a real sample may mix them at random. The conductivity is the ordered model's. Scattering by disorder is left out, so the disordered alloy's may be several times lower, above all where it mixes unlike masses.", "The conductivity is a mean over directions, for the perfect lattice as it is at 0 K, whether or not that survives to this temperature.", "The force constants were fitted to the forces in 118 randomly displaced supercells, with Born charges found by perturbation theory with r²SCAN.", "The strongest bonds set the cubic forces' share, which says little of a loosely held atom.", "The carriers' medians are weighted by the heat that each mode carries, and that of the free path needn't be the product of the other two. These medians follow whichever modes still carry the heat, so more scattering can raise them.", "Branches are counted from the lowest at each wavevector.", "The phonons' mesh has 810 wavevectors, and a listed mode's share of the heat is that of all its equivalent wavevectors together. The modes nearest Γ also stand for the longer waves that the mesh misses, so their shares, and those of the lowest frequencies, depend on the mesh.", "Tunnelling between branches is in the conductivity, and is left out of the shares of the heat and of the medians.", "An element's sites are numbered in the order in which the structure lists them.", "Wavevectors q are in the reciprocal axes of the conventional cell. After ≡ comes the shortest equivalent one.", "The values leave out spin–orbit coupling.", "The remaining notes are on the crystal's structure and ground state.", "The gap in r²SCAN+rVV10 is typically 20 to 30% too narrow, by our tests.", "With spin–orbit coupling a gap in r²SCAN+rVV10 is usually too narrow, so it needn't be nearer the real one than the gap without."], "caution": "Some of these results are doubtful; see the notes after them.", "structure": {"cell": {"a": 8.233, "b": 14.259, "c": 8.277, "beta": 109.37}, "sites": [["Ba", "4i", 0.2376, 0, 0.729], ["Ba", "8j", 0.246, 0.3306, 0.73], ["Te", "2a", 0, 0, 0], ["Te", "4g", 0, 0.3351, 0], ["Se", "2d", 0, 0.5, 0.5], ["S", "4h", 0, 0.167, 0.5]], "relaxed_in": "r²SCAN+rVV10", "starting_structure": "a calculated one from the Alexandria database"}, "values": {"conductivity_W_per_m_K": 1.7, "conductivity_by_axis_W_per_m_K": {"a": 1.7, "b": 1.6, "c": 1.8}, "isotopically_pure_conductivity_W_per_m_K": 1.7, "conductivity_in_100_nm_grains_W_per_m_K": 1.3, "conductivity_by_axis_within_one_100_nm_grain_W_per_m_K": {"a": 1.3, "b": 1.2, "c": 1.4}, "frequency_below_which_heat_is_carried_in_100_nm_grains_cm-1": {"50%": 43, "90%": 83}, "percent_of_heat_by_the_lowest_three_branches_in_100_nm_grains": 61, "lattice_thermal_diffusivity_mm2_per_s": 1.6, "isochoric_heat_capacity_MJ_per_m3_K": 1.08, "heat_carriers": {"median_free_path_nm": 17, "median_speed_km_per_s": 1.7, "median_lifetime_ps": 8.3, "percent_of_heat_capacity_that_carries_half_the_heat": 2.1}, "frequency_below_which_heat_is_carried_cm-1": {"50%": 37, "90%": 79}, "percent_of_heat_by_frequency_cm-1": {"0 to 10": 6, "10 to 20": 18, "20 to 30": 13, "30 to 40": 19, "40 to 50": 13, "50 to 60": 10, "60 to 70": 5, "70 to 80": 5, "80 to 90": 5, "over 90": 4}, "percent_of_heat_by_branch": {"1": 34, "2": 19, "3": 17, "4": 2, "5": 3, "6": 3, "7 to 36": 21}, "modes_that_carry_the_most_heat": [{"branch": 3, "at": "q = (0, 0, 1/9)", "equivalent_wavevectors": 2, "frequency_cm-1": 16, "speed_km_per_s": 3.4, "lifetime_ps": 74, "percent_of_heat": 2.3}, {"branch": 1, "at": "q = (0, 1/5, 0)", "equivalent_wavevectors": 2, "frequency_cm-1": 8, "speed_km_per_s": 1.7, "lifetime_ps": 260, "percent_of_heat": 2.1}, {"branch": 3, "at": "q = (1/9, 0, 0)", "equivalent_wavevectors": 2, "frequency_cm-1": 16, "speed_km_per_s": 3.4, "lifetime_ps": 62, "percent_of_heat": 2.0}, {"branch": 1, "at": "q = (1/9, 0, −1/9)", "equivalent_wavevectors": 2, "frequency_cm-1": 9, "speed_km_per_s": 1.7, "lifetime_ps": 230, "percent_of_heat": 1.8}, {"branch": 2, "at": "q = (1/9, 0, −1/9)", "equivalent_wavevectors": 2, "frequency_cm-1": 9, "speed_km_per_s": 1.7, "lifetime_ps": 230, "percent_of_heat": 1.8}, {"branch": 1, "at": "q = (0, 1/5, 1/9)", "equivalent_wavevectors": 4, "frequency_cm-1": 12, "speed_km_per_s": 1.8, "lifetime_ps": 100, "percent_of_heat": 1.6}, {"branch": 1, "at": "q = (1/9, 1/5, 0)", "equivalent_wavevectors": 4, "frequency_cm-1": 12, "speed_km_per_s": 1.8, "lifetime_ps": 100, "percent_of_heat": 1.5}, {"branch": 1, "at": "q = (1/9, 1/5, 1/9)", "equivalent_wavevectors": 4, "frequency_cm-1": 15, "speed_km_per_s": 1.6, "lifetime_ps": 110, "percent_of_heat": 1.1}], "heat_capacity_weighted_anharmonic_linewidth_percent_of_frequency": 4.2, "that_linewidth_without_four_phonon_scattering_percent": 2.8, "cubic_forces_at_classical_thermal_displacements_percent_of_harmonic": 28, "four_phonon_percent_of_heat_carrying_phonons_scattering": 14, "tunnelling_percent_of_conductivity": 13}, "ground_state": {"method": "r²SCAN+rVV10", "program": "dft", "energy_above_hull_meV_per_atom": 26, "magnetic_order": "none"}, "notes_on_the_results": {"notes": ["The conductivity would be 17% higher without four-phonon scattering, and 1% lower in the relaxation-time approximation.", "Our own correction for the longest sound waves, which phono3py's mesh samples poorly, gives 7% of the conductivity.", "The grains' walls are taken to scatter every phonon. The conductivity in grains includes 0.22 W/(m K) of tunnelling, which was calculated again with the walls' scattering added to the modes' widths. The values by axis within one grain include tunnelling.", "Tunnelling isn't calculated again for the mean values without four-phonon scattering and with one isotope of each element, but is held at 0.22 W/(m K).", "By the fitted force constants, the lowest optical mode at Γ is 59 cm⁻¹, with 65% of its kinetic energy on Ba (41% on Ba2 and 24% on Ba1) and 34% on Te (23% on Te1 and 11% on Te2); and the lowest mode of the waves that double the cell, at the zone-boundary point q = (1, 0, 0) ≡ (0, 1, 0), is 38 cm⁻¹, with 58% of its kinetic energy on Ba (40% on Ba1 and 18% on Ba2) and 31% on Te (21% on Te1 and 10% on Te2). Under 40 cm⁻¹ the fit can be off by tens of cm⁻¹, and can hide a weak instability. A mode can be low because its atoms are heavy, so these shares needn't show which atom is held most loosely.", "At 600 K its phonons are strongly damped. Heat then also shifts their frequencies, which is left out, and can change the value by a third or more.", "A separate calculation of its harmonic spectrum, by frozen waves, found no imaginary mode at its own wavevectors."]}, "run_times": {"this_property": ["Drawing of randomly displaced supercells: 2 s on 4 vCPUs (AMD EPYC).", "r²SCAN+rVV10 single point, 122 runs: from 7 s (36 atoms, 4 k-points) to 37 s (60 atoms, 12 k-points) on 16 vCPUs, summing to 32 min.", "r²SCAN DFPT permittivity and Born charges with their ground state (12 atoms, 32 k-points, further k-points of its own for the field's response): 34 s on 16 vCPUs (AMD EPYC).", "phono3py and FourPhonon, phonon Boltzmann transport with three-phonon scattering and randomly sampled four-phonon processes, after a fit of force constants to given forces (12 atoms, 810 three-phonon q-points): 6.5 min on 16 vCPUs (AMD EPYC).", "Together these used 10 vCPU-hours."]}}